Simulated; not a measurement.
{"formula": "LiVP2O7", "space_group": "P2_1", "property": "orbital make-up of the electronic states", "method": {"name": "r²SCAN+U (U = 1 eV on V), with Löwdin's projections of the states", "program": "our DFT code", "known_error": "In our tests on eleven compounds of Cr to Ni, VASP's U, which acts on other orbitals than our DFT code's, gave the d states 1 to 9 points more of the valence edge, in one made the lowest empty state another band's, and moved the d states' centre up by up to 0.4 eV and the anion's p down by up to 0.6 in the five where those were compared, while another choice of orbitals often changes a share by 10 to 60% of itself."}, "notes": ["Our DFT code projects the states on free atoms' orbitals, made orthogonal by Löwdin's method, and our own script averages over energy, so counts and shares are approximate.", "A shell's centre is the mean energy of the middle 80% of its filled states, over all its element's atoms, and its marks are the means around their 10% and 90% points. Its count includes its share of the bonds, so a formally empty shell has one too.", "Energies are from the valence-band top, and states are counted down to −12 eV. A shell may have gaps between its marks, so its centre is a mean and needn't be a level. Weight in a distant band can pull a mark far out, and the centre too.", "The U lowers the filled states of the shell that it acts on and raises the empty ones, so these figures depend on its size.", "The shares of the highest filled and the lowest empty state are means over any states that are degenerate with them. Those within 0.3 eV can differ, since a flatter band nearby can outweigh that state.", "The rest of the states lies in shells that aren't named, such as most elements' outer s, or in no orbital, as between the atoms. Most metals' empty p shells aren't projected on, so their neighbours' counts and shares take in part of that weight.", "The remaining notes are on the crystal's structure and ground state.", "In our tests on oxides, the gap in r²SCAN with a U missed measured ones by 0.5 eV on average, and was about as often too wide as too narrow.", "r²SCAN+U can choose the wrong magnetic order, or give one to a crystal that really has none."], "caution": "Some of these results are doubtful; see the notes after them.", "values": {"filled_shells": {"V 3d": {"electrons_per_atom": 3.0, "centre_eV": -2.19, "lower_mark_eV": -7.0, "upper_mark_eV": -0.1}, "P 3p": {"electrons_per_atom": 1.1, "centre_eV": -6.91, "lower_mark_eV": -10.1, "upper_mark_eV": -4.0}, "O 2p": {"electrons_per_atom": 5.0, "centre_eV": -4.55, "lower_mark_eV": -8.1, "upper_mark_eV": -2.3}}, "shares_within_0.3_eV_of_the_valence_band_top_percent": {"V 3d": 77, "O 2p": 20, "P 3p": 1, "the rest": 2}, "shares_within_0.3_eV_of_the_conduction_band_bottom_percent": {"V 3d": 85, "O 2p": 12, "P 3p": 1, "the rest": 2}, "shares_of_the_highest_filled_state_percent": {"V 3d": 72, "O 2p": 26, "P 3p": 1, "the rest": 2}, "shares_of_the_lowest_empty_state_percent": {"V 3d": 87, "O 2p": 9, "P 3p": 2, "the rest": 2}, "other_spins_edge_below_the_valence_band_top_eV": 1.7, "other_spins_edge_above_the_conduction_band_bottom_eV": 1.28, "top_and_bottom_have_opposite_spins": false}, "structure": {"cell": {"a": 4.819, "b": 8.16, "c": 6.989, "beta": 108.83}, "sites": [["Li", "2a", 0.1733, 0, 0.1685], ["V", "2a", 0.2143, 0.359, 0.2275], ["P", "2a", 0.213, 0.0733, 0.5853], ["P", "2a", 0.4025, 0.6798, 0.0244], ["O", "2a", 0.0506, 0.5345, 0.3505], ["O", "2a", 0.1341, 0.1586, 0.3827], ["O", "2a", 0.1885, 0.8229, 0.9809], ["O", "2a", 0.2477, 0.516, 0.0072], ["O", "2a", 0.3898, 0.1819, 0.0999], ["O", "2a", 0.3997, 0.9216, 0.5888], ["O", "2a", 0.4058, 0.2064, 0.7439]], "relaxed_in": "r²SCAN+U (U = 1 eV on V)", "starting_structure": "a calculated one from the Materials Project"}, "ground_state": {"method": "r²SCAN+U", "program": "our DFT code", "energy_above_hull_meV_per_atom": 0, "magnetic_order": "ferromagnetic"}, "notes_on_the_results": {"notes": ["What a shell has below the lowest energy that is counted, as in the 2s bands of N, O and F, is left out, so its count can be short. That limit may run through a band here, so the marks and centres of P 3p may depend on it.", "The remaining notes are on the crystal's structure and ground state.", "The electrons with a U may settle in several states, and this is the lowest that a search found in this cell."]}, "run_times": {"this_property": ["Our DFT code, r²SCAN+U single point with density of states (22 atoms, 72 k-points, 756-point k-mesh for the density of states, spin-polarised): 2.2 min on 16 vCPUs (AMD EPYC)."]}}